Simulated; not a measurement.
{"formula": "Sc2MgCo2", "space_group": "Immm", "property": "plasma frequency and Fermi velocity", "method": {"name": "r²SCAN", "program": "The DFT code and BoltzTraP2 26.3.1", "known_error": "In our tests on 28 metals, its plasma frequencies missed the measured ones by 13% in the median and were mostly too high, most of all in the magnets Fe and FeSn, at 1.7 and 2.6 times the measured."}, "notes": ["BoltzTraP2 interpolated the bands from 2414 irreducible k-points. The sums over the Fermi surface are at 300 K, without spin–orbit coupling, averaged over magnetic domains. The plasma frequency is Drude's, unscreened. All electrons are taken to have one mean free path λ, which isn't calculated. Correlations that make electrons heavier are left out.", "These are the figures of the magnetic order that is given, and can change much with that order.", "The remaining notes are on the crystal's structure and ground state.", "r²SCAN puts the magnetic metals Cr, Fe and Co too low in energy beside many of their compounds, so one that has been made can seem unstable, most of all where that element is among its competing phases.", "r²SCAN can give a metal moments that are too large, or that the real one lacks, and can choose the wrong order."], "caution": "The crystal's structure or ground state is in some doubt; see the notes after the results.", "values": {"plasma_frequency_eV": 2.28, "rms_fermi_velocity_1e5_m_per_s": 2.73, "resistivity_times_mean_free_path_1e-16_ohm_m2": 28.6, "lowest_plasma_frequency_eV": 1.84, "highest_plasma_frequency_eV": 2.58, "resistivity_times_mean_free_path_along_best_axis_1e-16_ohm_m2": 24.1, "resistivity_times_mean_free_path_along_worst_axis_1e-16_ohm_m2": 38.2}, "structure": {"cell": {"a": 4.152, "b": 5.416, "c": 7.553}, "sites": [["Sc", "4i", 0, 0, 0.2925], ["Mg", "2b", 0, 0.5, 0.5], ["Co", "4g", 0, 0.2979, 0]], "relaxed_in": "r²SCAN", "starting_structure": "a calculated one from the Alexandria database"}, "ground_state": {"method": "r²SCAN", "program": "dft", "energy_above_hull_meV_per_atom": 137, "magnetic_order": "antiferromagnetic"}, "notes_on_the_results": {"notes": ["The plasma frequency is 2.58 eV along b, 2.37 along c and 1.84 along a, with a root mean square of 2.28. On their own k-mesh, these sums have 0.46 states per eV and atom at the Fermi level.", "The resistivity times λ is 24.1 × 10⁻¹⁶ Ω m² along b, 26.9 along c and 38.2 along a, with a harmonic mean of 28.6.", "The remaining notes are on the crystal's structure and ground state.", "In its magnetic order, a distortion strains the crystal by up to 0.2%, which is averaged out in the structure that is given."]}, "run_times": {"this_property": ["r²SCAN single point with band energies, 11 runs (10 atoms, 600 k-points, spin-polarised): from 35 s (bands at 130 k-points) to 46 s (bands at 604 k-points) on 16 vCPUs (AMD EPYC), summing to 7.5 min.", "BoltzTraP2, band interpolation and Boltzmann transport, 4 runs (10 atoms, 12 bands): from 4 s (130 irreducible k-points) to 32 s (2,414 irreducible k-points) on 4 vCPUs (AMD EPYC), summing to 46 s.", "Together these used 2.1 vCPU-hours."]}}